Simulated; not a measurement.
{"formula": "CuZn2Ga", "space_group": "P4/mmm", "property": "plasma frequency and Fermi velocity", "method": {"name": "r²SCAN", "program": "The DFT code and BoltzTraP2 26.3.1", "known_error": "In our tests on 28 metals, its plasma frequencies missed the measured ones by 13% in the median and were mostly too high, most of all in the magnets Fe and FeSn, at 1.7 and 2.6 times the measured."}, "notes": ["BoltzTraP2 interpolated the bands from 784 irreducible k-points. The sums over the Fermi surface are at 300 K, without spin–orbit coupling. The plasma frequency is Drude's, unscreened. All electrons are taken to have one mean free path λ, which isn't calculated. Correlations that make electrons heavier are left out."], "structure": {"cell": {"a": 3.31, "c": 5.153}, "sites": [["Cu", "1a", 0, 0, 0], ["Zn", "2h", 0.5, 0.5, 0.2408], ["Ga", "1b", 0, 0, 0.5]], "relaxed_in": "r²SCAN", "starting_structure": "a calculated one from the Alexandria database"}, "values": {"plasma_frequency_eV": 8.85, "rms_fermi_velocity_1e5_m_per_s": 12.6, "resistivity_times_mean_free_path_1e-16_ohm_m2": 8.33, "lowest_plasma_frequency_eV": 6.88, "highest_plasma_frequency_eV": 9.68, "resistivity_times_mean_free_path_along_best_axis_1e-16_ohm_m2": 7.03, "resistivity_times_mean_free_path_along_worst_axis_1e-16_ohm_m2": 13.2}, "ground_state": {"method": "r²SCAN", "program": "dft", "energy_above_hull_meV_per_atom": 97, "magnetic_order": "none"}, "notes_on_the_results": {"notes": ["The plasma frequency is 9.68 eV in the ab plane and 6.88 along c, with a root mean square of 8.85. On their own k-mesh, these sums have 0.27 states per eV and atom at the Fermi level.", "The resistivity times λ is 7.03 × 10⁻¹⁶ Ω m² in the ab plane and 13.2 along c, with a harmonic mean of 8.33."]}, "run_times": {"this_property": ["r²SCAN single point with band energies, 5 runs (4 atoms, 720 k-points): from 8 s (bands at 128 k-points) to 14 s (bands at 784 k-points) on 4 vCPUs (Intel Xeon), summing to 51 s.", "BoltzTraP2, band interpolation and Boltzmann transport, 3 runs (4 atoms, 6 bands): from 9 s (320 irreducible k-points) to 10 s (784 irreducible k-points) on 4 vCPUs (AMD EPYC), summing to 29 s.", "Together these used 5.3 vCPU-minutes."]}}